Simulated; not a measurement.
{"formula": "ScZrTi2Bi2", "space_group": "I4mm", "property": "Bader charges", "method": {"name": "r²SCAN, with Bader's analysis of the density", "program": "our DFT code", "known_error": "In our tests on over 100 crystals, our DFT code's and VASP's mean charges of an element differed by 0.01 e in the median, and by about 0.3 e at most, in perchlorates, where our DFT code's match a calculation with all the electrons."}, "notes": ["A Bader charge is not an oxidation state: in a salt it's usually smaller, and in an alloy it also counts how the atoms share the space.", "Our own script averages the atoms' charges, and gives any maximum of the density on a bond between two like atoms of a non-metal or metalloid to those atoms.", "Electrons between the atoms, as in an electride, count as an atom's unless the density has a maximum there.", "The values leave out spin–orbit coupling.", "The remaining notes are on the crystal's structure and ground state.", "r²SCAN can give a metal moments that are too large, or that the real one lacks, and can choose the wrong order."], "caution": "The crystal's structure or ground state is in some doubt; see the notes after the results.", "values": {"mean_charges_e": {"Sc": 1.4, "Zr": 1.06, "Ti": 0.63, "Bi": -1.86}, "mean_basin_volumes_Å3": {"Sc": 13.1, "Zr": 19.0, "Ti": 15.6, "Bi": 34.7}}, "structure": {"cell": {"a": 4.122, "c": 15.632}, "sites": [["Sc", "2a", 0, 0, 0], ["Zr", "2a", 0, 0, 0.3449], ["Ti", "4b", 0, 0.5, 0.1744], ["Bi", "2a", 0, 0, 0.5386], ["Bi", "2a", 0, 0, 0.8089]], "relaxed_in": "r²SCAN", "starting_structure": "a calculated one from the Open Quantum Materials Database"}, "ground_state": {"method": "r²SCAN", "program": "our DFT code", "energy_above_hull_meV_per_atom": 55, "magnetic_order": "antiferromagnetic"}, "notes_on_the_results": {"notes": ["The remaining notes are on the crystal's structure and ground state.", "In its magnetic order, a distortion shifts atoms by up to 0.03 Å, which is averaged out in the structure that is given."]}, "run_times": {"this_property": ["Our DFT code, r²SCAN single point with Bader charges (24 atoms, 288 k-points, spin-polarised): 5.2 min on 16 vCPUs (AMD EPYC)."]}}